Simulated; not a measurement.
{"material": "amorphous SiO₂/largely crystalline HfO₂ with an oxide layer of 75% Ti and 25% Mg", "family": "dipole layers between amorphous silica and largely crystalline hafnia", "design": {"dopant": "Mg", "codopant": "Ti", "share": 75}, "added_cations_1e14_per_cm2": {"Mg": 1.81, "Ti": 5.44}, "method": "Learned potentials made this structure. NEP89 quenched the two films, and PET-MAD relaxed them, and then, with every mass set to 25 u, melted the middle of the stack at 5000 K, held it at 3200 K for 4.5 ps, cooled it to 1400 K in 9 ps and then to 100 K, and relaxed it. r²SCAN at 500 eV (PAW, Γ point, dipole correction) then relaxed it for up to 12 steps, towards 0.12 eV/Å. Atoms tagged 0 stayed where the potentials put them, and those tagged 2 moved as one body. The undoped stacks' and crystalline oxides' values were calculated beforehand in the DFT code, with the same PAW files. A threshold shift is the vacuum step of a blank, which is the same stack with a layer of HfO₂, less this stack's.", "check_against_measurements": "This method missed its check: for six elements, differences between mean shifts were 0.32 V off, where 0.25 was allowed and predicting no change gives 0.44. That supports a large change's direction, and not its size. The other quantities are unchecked. Measured with Ti alone, in other stacks: about +0.25 V for 1 nm of its oxide (Maeng et al., Applied Physics Letters 96, 082905, 2010).", "limits": "There is no silicon channel, gate metal or fixed charge, and the layer was put at the interface by hand. The potentials have no explicit long-range electrostatics. PET-MAD's energies favour large dipoles more than r²SCAN's do, so it probably exaggerates differences between layers. The slab's free faces can set its gap. The melt's height is fixed by an assumed volume for each oxide, which the added thickness mostly repeats.", "note": "This is one small glass. Its step scatters from glass to glass by 0.6 to 1.2 V, depending on the layer, so only the mean of many is a prediction. A state's shares are as the DFT code divides it among the atoms, and another division would give other shares.", "zero_of_the_shifts": "The blank only adds HfO₂ to HfO₂, which should shift nothing, yet its vacuum step lies 0.26 ± 0.05 V from that of the stack with no layer, for an unknown cause. So the zero of these shifts is unsure by about that much, and those from the blank were mostly more negative than the measured ones. This layer's mean shift is negative from the blank and positive from the stack with no layer, so the calculation doesn't show which way it moves a threshold.", "threshold_shift_of_all_cells_V": {"mean": -0.209, "standard_error": 0.064, "cells": 125, "mean_from_the_stack_with_no_layer": 0.057}, "r2SCAN": {"vacuum_step_hafnia_less_silica_eV": -1.378, "slab_gap_eV": 2.809, "highest_filled_state_shares": {"Si": 0.0, "O": 0.94, "Hf": 0.05, "Mg": 0.0, "Ti": 0.0}, "lowest_empty_state_shares": {"Si": 0.0, "O": 0.19, "Hf": 0.04, "Mg": 0.0, "Ti": 0.77}, "threshold_shift_V": 0.217, "largest_force_left_eV_per_angstrom": 1.054, "dopants": {"Mg": {"effective_coordination_number": 4.44, "oxygen_bond_angstrom": 2.062, "share_of_its_oxygens_on_Si": 0.12, "share_of_its_oxygens_on_Hf": 0.88}, "Ti": {"effective_coordination_number": 4.42, "oxygen_bond_angstrom": 1.884, "share_of_its_oxygens_on_Si": 0.26, "share_of_its_oxygens_on_Hf": 0.61}}, "Si_O_Si_bridges": 44, "oxygens_on_one_Si": 8, "O_O_bonds": 0}, "structure_from_the_learned_potentials": {"cell_angstrom": [10.5, 10.5, 29.0], "elements": "Si Si O O Si O Si O Si Si O O O O O O Si O O Si O O Si O O O O O Si O O O O Si O O Si Si O O Si O Si Si O O Si Si O O O O O O Si O O O O O O O Si O O Si O Si Si O O Si O O O O O O Hf O Hf O O O Hf O O O O O O O Hf O O Hf O O O Hf O Hf Hf Hf Hf O Hf O Hf Hf O Hf O O O O O Hf O O Hf Hf O O Hf Hf O O O O O O O O O Hf Hf O O O Hf O Hf Hf O O O Mg O O Ti O Ti O O Ti Ti Ti O Ti O O O O O Mg", "tags": "0101000011100001110111100100111111100110000111000101011000111001111011102221111221112111112212221111212212212112212121122121211112111222112111121111111111111111111111", "positions_angstrom": [[4.026, 0.804, 6.184], [3.858, 0.966, 13.501], [7.85, 9.579, 5.338], [8.125, 6.75, 9.772], [6.425, 9.243, 6.096], [7.815, 1.216, 8.552], [9.622, 6.257, 6.013], [5.628, 2.714, 8.831], [5.3, 7.837, 11.146], [2.802, 2.573, 10.883], [8.211, 2.751, 12.75], [0.784, 2.546, 5.493], [5.471, 4.987, 5.544], [0.204, 5.222, 5.313], [9.85, 6.064, 7.632], [5.736, 7.728, 9.59], [6.943, 2.155, 9.557], [1.768, 9.895, 9.595], [6.724, 6.075, 7.605], [6.635, 6.44, 9.164], [9.958, 4.14, 9.147], [3.891, 3.669, 10.39], [9.346, 3.635, 10.526], [9.876, 7.841, 5.666], [8.093, 5.905, 5.504], [1.725, 6.088, 12.42], [2.8, 4.302, 5.432], [1.184, 4.244, 7.506], [7.415, 7.186, 13.068], [6.299, 1.186, 10.666], [1.342, 5.726, 9.813], [2.303, 1.876, 9.498], [5.536, 1.025, 13.24], [4.805, 4.059, 9.126], [5.774, 5.195, 9.724], [3.598, 0.368, 7.717], [8.024, 10.09, 8.461], [1.082, 5.073, 11.34], [6.217, 6.812, 12.022], [4.524, 2.376, 6.028], [1.084, 0.961, 5.796], [5.212, 10.276, 5.712], [9.383, 9.387, 5.908], [8.828, 8.024, 10.542], [6.38, 10.024, 15.962], [3.298, 1.445, 11.99], [1.238, 4.073, 5.894], [2.177, 0.593, 8.506], [4.113, 4.438, 7.685], [6.888, 8.462, 17.949], [6.049, 7.687, 5.697], [1.708, 3.58, 11.53], [2.629, 0.649, 5.315], [8.183, 9.404, 9.915], [6.284, 0.273, 11.95], [6.734, 9.429, 7.698], [9.28, 9.691, 7.513], [1.032, 0.646, 7.384], [7.768, 3.401, 10.175], [9.907, 2.167, 10.906], [10.429, 8.123, 10.316], [10.432, 10.447, 5.215], [4.257, 4.004, 6.127], [7.763, 0.159, 12.609], [8.043, 5.841, 13.76], [0.931, 9.31, 10.898], [10.48, 10.352, 11.68], [0.467, 5.274, 8.526], [2.735, 7.384, 12.535], [5.525, 9.379, 11.637], [1.854, 8.692, 12.106], [6.55, 6.152, 6.011], [5.366, 9.932, 22.973], [7.831, 8.513, 21.631], [2.816, 10.055, 23.087], [7.386, 1.889, 15.307], [8.879, 5.297, 17.113], [0.082, 1.359, 21.04], [10.265, 5.341, 15.484], [10.339, 10.083, 23.13], [9.667, 1.509, 22.777], [9.01, 10.072, 14.76], [0.09, 8.421, 21.029], [3.521, 4.96, 17.311], [9.434, 4.846, 22.644], [1.178, 10.332, 19.065], [6.704, 8.264, 14.07], [1.268, 6.466, 19.386], [4.141, 3.197, 19.311], [0.031, 4.973, 20.987], [2.927, 6.713, 23.014], [7.855, 4.661, 21.46], [4.888, 1.354, 19.002], [0.431, 3.172, 22.923], [8.3, 6.538, 23.105], [6.587, 10.117, 21.404], [9.12, 3.294, 18.756], [3.572, 1.392, 17.464], [5.276, 5.045, 21.027], [2.532, 10.165, 17.399], [5.395, 1.456, 21.168], [5.059, 8.473, 18.844], [4.07, 8.395, 22.525], [1.76, 3.168, 21.398], [7.648, 10.371, 17.741], [2.583, 8.422, 21.111], [1.472, 10.118, 21.48], [9.292, 8.898, 17.093], [4.122, 1.209, 22.778], [10.408, 1.59, 18.716], [3.826, 6.815, 18.975], [9.492, 8.188, 22.682], [0.24, 6.598, 22.986], [5.328, 8.371, 20.895], [2.661, 4.96, 21.17], [5.976, 4.048, 14.575], [5.648, 1.899, 23.785], [4.889, 5.01, 18.993], [6.355, 4.542, 17.603], [8.518, 3.118, 23.486], [6.796, 6.487, 21.587], [10.172, 5.049, 18.889], [7.906, 1.028, 22.056], [1.069, 2.056, 17.014], [4.19, 5.096, 22.679], [7.332, 6.539, 17.59], [9.109, 10.25, 19.25], [3.797, 7.319, 11.305], [1.436, 8.176, 17.58], [3.347, 3.173, 22.848], [1.198, 3.223, 19.357], [8.928, 3.791, 15.279], [6.559, 1.746, 17.924], [5.419, 6.925, 22.961], [2.6, 1.304, 21.256], [1.554, 6.622, 21.416], [7.91, 3.065, 16.989], [6.34, 10.286, 19.41], [5.879, 4.451, 23.465], [9.036, 1.325, 17.231], [4.923, 8.468, 15.071], [3.855, 10.044, 19.164], [10.253, 8.592, 18.86], [6.708, 2.966, 22.546], [0.897, 5.346, 17.237], [3.561, 7.38, 13.953], [3.991, 8.76, 16.94], [2.588, 3.153, 17.844], [1.251, 10.134, 15.81], [1.139, 4.025, 14.924], [9.51, 1.253, 12.414], [8.546, 7.907, 12.132], [7.617, 3.935, 13.939], [10.449, 7.276, 15.051], [9.163, 6.86, 19.053], [7.299, 0.296, 14.578], [1.278, 2.225, 15.06], [2.278, 6.561, 17.869], [6.435, 6.454, 19.393], [10.284, 9.062, 15.519], [9.966, 4.795, 11.564], [5.789, 6.788, 16.255], [0.152, 1.673, 13.797], [3.874, 9.997, 14.187], [3.034, 1.935, 14.522], [5.035, 5.0, 15.914]]}, "structure_after_r2SCAN": {"cell_angstrom": [10.5, 10.5, 29.0], "elements": "Si Si O O Si O Si O Si Si O O O O O O Si O O Si O O Si O O O O O Si O O O O Si O O Si Si O O Si O Si Si O O Si Si O O O O O O Si O O O O O O O Si O O Si O Si Si O O Si O O O O O O Hf O Hf O O O Hf O O O O O O O Hf O O Hf O O O Hf O Hf Hf Hf Hf O Hf O Hf Hf O Hf O O O O O Hf O O Hf Hf O O Hf Hf O O O O O O O O O Hf Hf O O O Hf O Hf Hf O O O Mg O O Ti O Ti O O Ti Ti Ti O Ti O O O O O Mg", "tags": "0101000011100001110111100100111111100110000111000101011000111001111011102221111221112111112212221111212212212112212121122121211112111222112111121111111111111111111111", "positions_angstrom": [[4.026, 0.804, 6.184], [3.656, 1.123, 13.272], [7.85, 9.579, 5.338], [8.114, 6.776, 9.802], [6.425, 9.243, 6.096], [7.815, 1.216, 8.552], [9.622, 6.257, 6.013], [5.628, 2.714, 8.831], [5.242, 7.728, 11.189], [2.704, 2.646, 10.734], [7.919, 2.596, 12.927], [0.784, 2.546, 5.493], [5.471, 4.987, 5.544], [0.204, 5.222, 5.313], [9.85, 6.064, 7.632], [5.703, 7.692, 9.639], [6.898, 2.093, 9.55], [1.777, 9.935, 9.633], [6.724, 6.075, 7.605], [6.639, 6.438, 9.166], [9.928, 4.124, 9.138], [3.844, 3.718, 10.339], [9.294, 3.59, 10.491], [9.876, 7.841, 5.666], [8.093, 5.905, 5.504], [1.594, 6.091, 12.471], [2.8, 4.302, 5.432], [1.184, 4.244, 7.506], [7.424, 7.295, 13.132], [6.091, 0.992, 10.429], [1.267, 5.771, 9.837], [2.216, 1.97, 9.354], [5.35, 1.19, 12.965], [4.82, 4.066, 9.11], [5.803, 5.179, 9.738], [3.598, 0.368, 7.717], [8.024, 10.09, 8.461], [0.977, 5.094, 11.342], [6.236, 6.825, 12.108], [4.524, 2.376, 6.028], [1.084, 0.961, 5.796], [5.212, 10.276, 5.712], [9.383, 9.387, 5.908], [8.807, 8.064, 10.558], [6.208, 10.621, 15.405], [3.13, 1.444, 11.75], [1.238, 4.073, 5.894], [2.177, 0.593, 8.506], [4.113, 4.438, 7.685], [6.457, 9.132, 17.434], [6.049, 7.687, 5.697], [1.632, 3.62, 11.445], [2.629, 0.649, 5.315], [8.177, 9.428, 9.916], [6.071, 0.209, 11.792], [6.734, 9.429, 7.698], [9.28, 9.691, 7.513], [1.032, 0.646, 7.384], [7.696, 3.326, 10.249], [9.759, 2.103, 10.902], [10.414, 8.145, 10.346], [10.432, 10.447, 5.215], [4.257, 4.004, 6.127], [7.538, 0.149, 12.421], [8.259, 5.971, 13.657], [0.955, 9.295, 10.911], [10.525, 10.306, 11.778], [0.467, 5.274, 8.526], [2.702, 7.326, 12.56], [5.307, 9.287, 11.701], [1.924, 8.656, 12.054], [6.55, 6.152, 6.011], [4.753, 10.645, 22.589], [7.219, 9.226, 21.246], [2.204, 10.768, 22.702], [6.734, 2.666, 15.081], [8.407, 5.894, 16.672], [-0.534, 2.083, 20.65], [9.869, 5.793, 15.084], [9.726, 10.796, 22.745], [9.055, 2.222, 22.392], [8.929, 10.852, 14.363], [-0.53, 9.091, 20.658], [3.012, 5.654, 16.9], [8.822, 5.559, 22.259], [0.674, 10.92, 18.808], [6.703, 8.159, 14.291], [0.628, 7.287, 18.984], [3.634, 3.924, 18.904], [-0.555, 5.676, 20.601], [2.315, 7.426, 22.63], [7.243, 5.374, 21.075], [4.393, 2.065, 18.635], [-0.182, 3.885, 22.538], [7.688, 7.251, 22.72], [5.975, 10.83, 21.019], [8.631, 3.93, 18.449], [3.204, 2.124, 17.055], [4.666, 5.781, 20.628], [2.086, 10.932, 17.128], [4.783, 2.169, 20.783], [4.62, 9.124, 18.434], [3.458, 9.108, 22.14], [1.148, 3.881, 21.013], [7.214, 11.032, 17.401], [1.971, 9.135, 20.726], [0.86, 10.831, 21.096], [8.968, 9.62, 16.69], [3.51, 1.922, 22.393], [9.888, 2.186, 18.381], [3.228, 7.55, 18.601], [8.88, 8.901, 22.297], [-0.372, 7.311, 22.601], [4.694, 9.12, 20.53], [2.048, 5.673, 20.785], [5.916, 4.962, 14.583], [5.036, 2.612, 23.4], [4.358, 5.75, 18.555], [6.03, 5.217, 17.554], [7.906, 3.831, 23.101], [6.184, 7.2, 21.202], [9.671, 5.679, 18.505], [7.294, 1.741, 21.671], [0.75, 2.314, 16.811], [3.578, 5.809, 22.294], [6.906, 7.154, 17.278], [8.625, 10.848, 18.88], [3.783, 7.085, 11.363], [1.019, 8.863, 17.105], [2.734, 3.886, 22.463], [0.666, 3.922, 18.952], [8.703, 4.071, 15.139], [6.122, 2.391, 17.659], [4.806, 7.638, 22.576], [1.988, 2.017, 20.871], [0.941, 7.335, 21.031], [7.37, 3.786, 16.764], [5.83, 10.897, 19.012], [5.266, 5.164, 23.08], [8.55, 1.978, 16.895], [4.894, 9.037, 15.014], [3.353, 10.761, 18.817], [9.824, 9.183, 18.467], [6.095, 3.679, 22.161], [0.422, 5.939, 16.915], [3.519, 7.349, 14.004], [3.709, 9.633, 16.6], [2.091, 3.85, 17.455], [1.012, 10.744, 15.357], [0.858, 4.34, 14.85], [9.465, 1.141, 12.408], [8.476, 8.058, 12.14], [7.357, 4.119, 13.885], [10.165, 7.802, 14.787], [8.589, 7.503, 18.615], [7.174, 1.138, 14.166], [1.126, 2.54, 14.811], [1.761, 7.222, 17.488], [5.847, 7.324, 19.063], [10.067, 9.617, 15.196], [9.872, 4.75, 11.558], [5.088, 7.383, 16.307], [0.118, 2.085, 13.45], [3.647, 10.144, 13.894], [2.896, 2.194, 14.227], [4.268, 5.951, 15.168]]}, "run_times": ["melt and quench of 2 cells with the learned potential PET-MAD, 64 runs (166 atoms): 2,293 to 5,733 s each on 4 vCPUs (AMD EPYC, Intel Xeon).", "r²SCAN relaxation, 127 runs (166 atoms): 90 to 1,188 s each on 16 vCPUs (AMD EPYC, Intel Xeon).", "HSE06 single point, 4 runs (166 atoms): 429 to 590 s each on 16 vCPUs (AMD EPYC)."]}